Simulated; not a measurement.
{"formula": "Nb2O3F3", "space_group": "R-3m", "property": "optical response and colour of a metal", "method": {"name": "r²SCAN", "program": "dft", "known_error": "In our tests on 21 metals, its reflectance near 633 nm missed the measured one by 4 percentage points in the median, but by 19 to 28 in copper, TiN and AuAl₂, and in an earlier test by 38 in VN."}, "notes": ["The spectrum is that of independent particles, without local fields or spin–orbit coupling. The free electrons' damping isn't calculated, but taken as 0.1 eV. The transitions between bands are smeared by 0.1 eV, and their lifetimes, which would smooth peaks and dips, are left out.", "A reflectance is a flat surface's at normal incidence, and the colour is that of its mirror reflection in daylight. They and ε are means over polarisations. The film is free-standing and has that mean ε, and the sunlight is AM1.5G. The sphere is far smaller than the wavelength, and a value for a range is a mean over photon energy. The dip is the lowest clear local minimum from 390 to 750 nm, and its place is only rough.", "Correlation, which makes the electrons of a narrow d band heavier, is left out, so the real plasma energies are probably lower.", "The lowest plasmon is taken as the first energy at which ε₁ rises through zero with an ε₂ under 2, or under 5 if that zero is sharp. The strongest peak of energy loss can lie far higher."], "values": {"unscreened_plasma_energy_of_free_electrons_eV": 3.45, "least_unscreened_plasma_energy_over_polarisations_eV": 2.84, "polarisation_of_plasmon_and_onset": "across c", "lowest_plasmon_eV": 1.93, "interband_onset_eV": null, "width_of_clear_window_above_plasmon_eV": 2.04, "reflectance_percent": {"450 nm": 7, "550 nm": 1, "633 nm": 13, "650 nm": 27}, "permittivity_at_633_nm": {"ε1": 0.55, "ε2": 0.17}, "dip_in_reflectance": {"wavelength_nm": 570, "reflectance_percent": 1}, "interband_ε2": {"0.5 eV": 0.13, "0.75 eV": 0.04, "1 eV": 0.02, "1.25 eV": 0.01, "1.5 eV": 0.01, "2 eV": 0.01, "3 eV": 0.84, "5 eV": 1.3}, "colour_CIELAB": {"L*": 20, "a*": 35, "b*": -17, "C*": 39}, "sunlight_absorbed_by_an_opaque_piece_percent": 53, "daylight_through_a_10_nm_film_percent": 98, "width_of_hyperbolic_range_eV": 0.27, "absorption_of_a_small_sphere_in_water_um2_per_um3": {"400 to 700 nm": 3.3, "700 to 1350 nm": 43}, "mean_interband_ε2_from_800_to_2500_nm": 0.03}, "structure": {"cell": {"a": 5.608, "c": 13.742}, "sites": [["Nb", "6c", 0, 0, 0.2363], ["O", "9d", 0.5, 0, 0.5], ["F", "9e", 0.5, 0, 0]], "relaxed_in": "r²SCAN", "starting_structure": "a guess, made by putting other elements into another crystal's structure, and relaxing or resizing it with learned potentials"}, "ground_state": {"method": "r²SCAN", "program": "dft", "energy_above_hull_meV_per_atom": 0, "magnetic_order": "none"}, "notes_on_the_results": {"notes": ["The free electrons' plasma energy is 3.45 eV (3.7 across c and 2.8 along c). The plasmon is given for light polarised across c, where the crystal conducts best. With the transitions between bands, the lowest plasmon lies at 1.93 eV, where that polarisation's ε₁ rises through zero and ε₂, with the free electrons' part, is 0.21. By axis, the lowest plasmons are: 1.93 eV across c and 1.55 eV along c.", "Up to 8 eV, the mean ε₂ of the transitions between bands has local peaks of 0.86 at 3.0 eV, 3.5 at 4.4 eV and 5.3 at 6.9 eV. For light polarised across c, the ε₂ of the transitions between bands is already over 1 at 0.3 eV, the lowest energy that is looked at, so no onset is given. But it falls under 1 higher up. Counting only energies below 5 eV, it stays there longest from 0.32 eV, and that stretch ends at 3.97 eV. It stays under 1 from the plasmon up to 3.97 eV, which is a clear window of 2.04 eV.", "At 633 nm, by axis, ε is 0.13 + 0.20i across c and 1.4 + 0.12i along c. Depending on the polarisation, it reflects 18% across c and 1% along c, a contrast of 18 points by the unrounded values.", "Between 0.5 and 5 eV, a small sphere of it in water absorbs with its most prominent peak at 1.40 eV, where its cross-section for each volume is 196 μm² per μm³ and ε is −3.6 + 0.52i for the polarisation that absorbs most. The sphere's plasmon needs ε₁ near −3.5 and a small ε₂.", "From 1.60 eV to 1.87 eV the crystal is hyperbolic: ε₁ is negative for one polarisation and positive for another, and in both larger in size than ε₂. The loss matters least at 1.71 eV, where ε is −1.1 + 0.29i across c and 0.66 + 0.16i along c. Its lower end is set by the positive ε₁, and just beyond it ε is 0.19 + 0.20i along c. Its upper end is set by the negative ε₁, and just beyond it ε is −0.22 + 0.22i across c."]}, "run_times": {"this_property": ["r²SCAN single point with independent-particle optics (8 atoms, 8×8×8 k-mesh, 84 bands, k·p interpolation between the k-points): 40 s on 4 vCPUs (AMD EPYC)."]}}